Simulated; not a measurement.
{"formula": "Cd3Bi2Br2", "space_group": "P-1", "property": "orbital make-up of the electronic states", "method": {"name": "r²SCAN+rVV10, with Löwdin's projections of the states", "program": "our DFT code", "known_error": "In our tests on 61 crystals, our DFT code and VASP agreed within 0.05 eV on a centre and 1 point on a share nine times in ten, but another choice of orbitals often changes a share by 10 to 60% of itself, and typically moves a centre by 0.1 eV, or by 0.3 for an early metal's d and 0.7 for a metal's p."}, "notes": ["Our DFT code projects the states on free atoms' orbitals, made orthogonal by Löwdin's method, and our own script averages over energy, so counts and shares are approximate.", "A shell's centre is the mean energy of the middle 80% of its filled states, over all its element's atoms, and its marks are the means around their 10% and 90% points. Its count includes its share of the bonds, so a formally empty shell has one too.", "In our tests against measurement (in arXiv:1505.05245 and arXiv:2007.11150), r²SCAN put the d states of Zn and Cd 1.6 to 3.2 eV too high.", "Energies are from the valence-band top, and states are counted down to −17 eV. A shell may have gaps between its marks, so its centre is a mean and needn't be a level. Weight in a distant band can pull a mark far out, and the centre too.", "The shares of the highest filled and the lowest empty state are means over any states that are degenerate with them. Those within 0.3 eV can differ, since a flatter band nearby can outweigh that state.", "The rest of the states lies in shells that aren't named, such as most elements' outer s, or in no orbital, as between the atoms. At the lowest empty state it is so large that the named shells are a poor description. Most metals' empty p shells aren't projected on, so their neighbours' counts and shares take in part of that weight.", "These states are calculated without spin–orbit coupling, which would split Bi 6p and Br 4p, and could mix or swap the make-up of the band edges.", "The remaining notes are on the crystal's structure and ground state.", "The ground state's two gaps alone don't show whether spin–orbit coupling has inverted the bands.", "Without spin–orbit coupling, the gap in r²SCAN+rVV10 of a compound of Pb, Bi or Po can be far wider than the real one, as it is in PbTe and Bi₂Te₃.", "With spin–orbit coupling a gap in r²SCAN+rVV10 is usually too narrow, unless the bands are inverted, so it needn't be nearer the real one than the gap without."], "caution": "The crystal's structure or ground state is in some doubt; see the notes after the results.", "structure": {"cell": {"a": 4.657, "b": 6.827, "c": 7.767, "alpha": 72.51, "beta": 85.23, "gamma": 70.37}, "sites": [["Cd", "1a", 0, 0, 0], ["Cd", "2i", 0.1362, 0.4381, 0.7411], ["Bi", "2i", 0.4306, 0.2868, 0.0834], ["Br", "2i", 0.1437, 0.7491, 0.4303]], "relaxed_in": "r²SCAN+rVV10", "starting_structure": "a calculated one from the Alexandria database"}, "values": {"filled_shells": {"Cd 4d": {"electrons_per_atom": 10.0, "centre_eV": -8.96, "lower_mark_eV": -9.2, "upper_mark_eV": -8.7}, "Bi 6s": {"electrons_per_atom": 1.9, "centre_eV": -10.63, "lower_mark_eV": -11.8, "upper_mark_eV": -6.7}, "Bi 6p": {"electrons_per_atom": 3.8, "centre_eV": -2.05, "lower_mark_eV": -5.2, "upper_mark_eV": -0.6}, "Br 4p": {"electrons_per_atom": 5.6, "centre_eV": -3.65, "lower_mark_eV": -5.2, "upper_mark_eV": -2.3}}, "shares_within_0.3_eV_of_the_valence_band_top_percent": {"Bi 6p": 80, "Br 4p": 3, "Cd 4d": 2, "the rest": 15}, "shares_within_0.3_eV_of_the_conduction_band_bottom_percent": {"Bi 6p": 53, "Br 4p": 4, "Bi 6s": 3, "Cd 4d": 1, "the rest": 39}, "shares_of_the_highest_filled_state_percent": {"Bi 6p": 80, "Cd 4d": 2, "Br 4p": 2, "Bi 6s": 1, "the rest": 16}, "shares_of_the_lowest_empty_state_percent": {"Bi 6p": 41, "Br 4p": 4, "Bi 6s": 2, "Cd 4d": 1, "the rest": 52}}, "ground_state": {"method": "r²SCAN+rVV10", "program": "our DFT code", "energy_above_hull_meV_per_atom": 104, "magnetic_order": "none"}, "notes_on_the_results": {"notes": ["The remaining notes are on the crystal's structure and ground state.", "The crystal's relaxation moved far from the starting structure."]}, "run_times": {"this_property": ["Our DFT code, r²SCAN+rVV10 single point with density of states (7 atoms, 140 k-points, 936-point k-mesh for the density of states): 21 s on 16 vCPUs (AMD EPYC)."]}}